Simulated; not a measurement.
{"material": "amorphous SiO₂/largely crystalline HfO₂ with an oxide layer of 75% Ba and 25% Yb", "family": "dipole layers between amorphous silica and largely crystalline hafnia", "design": {"dopant": "Yb", "codopant": "Ba", "share": 75}, "added_cations_1e14_per_cm2": {"Ba": 5.44, "Yb": 1.81}, "method": "Learned potentials made this structure. NEP89 quenched the two films, and PET-MAD relaxed them, and then, with every mass set to 25 u, melted the middle of the stack at 5000 K, held it at 3200 K for 4.5 ps, cooled it to 1400 K in 9 ps and then to 100 K, and relaxed it. r²SCAN in VASP at 420 eV (PAW, Γ point, dipole correction) then relaxed it for up to 12 steps, towards 0.12 eV/Å. Atoms tagged 0 stayed where the potentials put them, and those tagged 2 moved as one body. A threshold shift is the vacuum step of a blank, which is the same stack with a layer of HfO₂, less this stack's. The learned potential is poor for open 4f shells, so it melted Lu in place of Yb, and only the DFT relaxation tells the two apart. There Yb is trivalent, with its 4f electrons held in the core, so their levels are left out of the gap. Our DFT code has no PAW file of Eu, Gd or Yb with 4f in the core, so VASP calculated these cells. The undoped ones are our DFT code's.", "check_against_measurements": "This method missed its check: for six elements, differences between mean shifts were 0.32 V off, where 0.25 was allowed and predicting no change gives 0.44. That supports a large change's direction, and not its size. The other quantities are unchecked. No measured shift was compared for Ba. No measured shift was compared for Yb.", "limits": "There is no silicon channel, gate metal or fixed charge, and the layer was put at the interface by hand. The potentials have no explicit long-range electrostatics. PET-MAD's energies favour large dipoles more than r²SCAN's do, so it probably exaggerates differences between layers. The slab's free faces can set its gap. The melt's height is fixed by an assumed volume for each oxide, which the added thickness mostly repeats.", "note": "This is one small glass. Its step scatters from glass to glass by 0.6 to 1.2 V, depending on the layer, so only the mean of many is a prediction. A state's shares are of its weight inside VASP's PAW spheres, and another division would give other shares.", "zero_of_the_shifts": "The blank only adds HfO₂ to HfO₂, which should shift nothing, yet its vacuum step lies 0.26 ± 0.05 V from that of the stack with no layer, for an unknown cause. So the zero of these shifts is unsure by about that much, and those from the blank were mostly more negative than the measured ones.", "threshold_shift_of_all_cells_V": {"mean": -1.179, "standard_error": 0.086, "cells": 127, "mean_from_the_stack_with_no_layer": -0.911}, "r2SCAN": {"vacuum_step_hafnia_less_silica_eV": -0.612, "slab_gap_eV": 4.229, "highest_filled_state_shares": {"O": 0.96, "Si": 0.0, "Hf": 0.01, "Ba": 0.02, "Yb": 0.0}, "lowest_empty_state_shares": {"O": 0.47, "Si": 0.14, "Hf": 0.08, "Ba": 0.18, "Yb": 0.13}, "threshold_shift_V": -1.048, "largest_force_left_eV_per_angstrom": 0.256, "dopants": {"Ba": {"effective_coordination_number": 5.49, "oxygen_bond_angstrom": 2.728, "share_of_its_oxygens_on_Si": 0.56, "share_of_its_oxygens_on_Hf": 0.52}, "Yb": {"effective_coordination_number": 4.52, "oxygen_bond_angstrom": 2.133, "share_of_its_oxygens_on_Si": 0.78, "share_of_its_oxygens_on_Hf": 0.22}}, "Si_O_Si_bridges": 43, "oxygens_on_one_Si": 11, "O_O_bonds": 0}, "structure_from_the_learned_potentials": {"cell_angstrom": [10.5, 10.5, 30.0], "elements": "O O O O O O Si O O O O Si O Si O O O O O O Si Si O O O Si O O Si Si O O Si O O O Si Si O O O Si O Si O Si O O O O O Si Si Si O O Si Si O Si O Si O Si O O O Si O O O Si O Hf Hf O O Hf O Hf Hf O O Hf O O Hf O O O O O Hf Hf Hf O O O O O O Hf O Hf O O O Hf O Hf O Hf Hf Hf O O Hf O O O O O O Hf O O O O O O O O Hf O O O Hf Hf O O Hf Hf O O O O Ba O Ba O Ba O Yb O O O O Ba Yb Ba Ba", "tags": "01110010100100101010101110010100001011001011010001100111001001001101110112221122112222222111111122212222122211122111112121111222112112212122211111111111111111111", "positions_angstrom": [[5.513, 0.102, 5.772], [9.677, 0.802, 10.162], [0.546, 7.806, 11.131], [6.102, 7.13, 10.61], [1.048, 9.253, 6.535], [4.401, 6.578, 8.66], [4.348, 3.479, 9.885], [0.268, 1.223, 5.731], [5.398, 0.574, 12.844], [9.171, 1.807, 7.717], [7.974, 6.078, 5.603], [8.627, 3.806, 15.589], [6.774, 4.021, 6.581], [9.333, 6.546, 8.344], [7.965, 0.586, 12.229], [2.059, 8.61, 8.849], [8.828, 9.048, 10.927], [5.366, 3.629, 8.663], [9.23, 6.498, 9.921], [2.837, 3.448, 9.222], [4.986, 7.781, 9.595], [8.251, 4.642, 6.381], [4.305, 4.752, 10.942], [8.356, 6.932, 12.204], [7.334, 2.812, 15.684], [6.03, 10.327, 8.786], [4.247, 4.987, 6.618], [6.268, 10.491, 10.385], [10.263, 1.562, 8.869], [2.176, 8.279, 10.494], [8.074, 7.434, 7.79], [4.642, 2.486, 6.364], [9.298, 1.867, 6.097], [9.106, 3.44, 5.659], [1.384, 8.784, 14.183], [2.879, 0.58, 6.271], [6.526, 10.32, 12.002], [2.939, 5.426, 11.488], [4.71, 0.629, 8.245], [7.489, 8.835, 5.676], [4.863, 4.25, 14.468], [4.408, 0.924, 6.655], [2.665, 6.743, 10.688], [1.411, 9.942, 13.098], [7.22, 0.104, 7.732], [4.564, 5.727, 13.992], [5.75, 8.758, 8.549], [9.016, 5.047, 7.77], [2.831, 7.26, 6.715], [1.919, 1.9, 11.227], [2.106, 9.526, 11.632], [1.318, 0.357, 6.651], [1.547, 7.996, 7.442], [1.63, 3.146, 10.285], [3.152, 5.718, 13.08], [1.637, 4.433, 11.364], [7.268, 7.373, 6.356], [4.265, 6.544, 7.038], [6.565, 8.792, 12.598], [5.257, 3.793, 7.05], [1.049, 0.831, 8.188], [6.738, 7.249, 12.078], [5.643, 7.14, 6.396], [7.098, 10.354, 6.12], [4.749, 2.273, 10.835], [3.954, 8.753, 10.427], [0.276, 7.023, 7.724], [9.312, 10.49, 11.487], [8.331, 5.414, 15.788], [0.253, 3.007, 9.464], [8.124, 0.929, 5.459], [9.472, 7.559, 11.1], [5.605, 1.923, 20.105], [0.462, 1.86, 24.111], [0.463, 7.115, 24.109], [5.715, 3.013, 24.532], [2.154, 9.938, 20.854], [2.191, 8.647, 19.113], [9.216, 8.265, 24.533], [9.213, 9.7, 23.005], [2.14, 3.328, 18.866], [9.225, 9.927, 20.877], [2.207, 8.263, 24.535], [7.462, 7.116, 24.114], [7.462, 0.611, 22.524], [3.962, 0.611, 22.522], [2.213, 4.449, 23.012], [5.713, 8.264, 24.541], [9.213, 5.822, 24.482], [5.739, 5.118, 20.735], [5.736, 9.938, 20.82], [2.144, 4.648, 20.873], [5.681, 8.97, 18.888], [9.167, 8.552, 19.207], [7.445, 0.935, 20.322], [0.47, 4.723, 18.764], [7.466, 3.337, 22.717], [3.962, 5.862, 22.527], [0.466, 5.854, 22.529], [9.364, 3.441, 14.188], [0.464, 3.328, 22.72], [3.962, 7.113, 24.113], [5.71, 0.573, 24.479], [2.211, 9.698, 23.004], [5.746, 9.29, 16.957], [0.462, 8.578, 22.711], [2.215, 5.821, 24.483], [5.714, 4.454, 23.008], [3.128, 2.411, 17.459], [4.01, 0.821, 20.463], [9.278, 7.166, 20.677], [5.712, 9.701, 23.01], [9.216, 4.451, 23.011], [7.601, 5.941, 20.389], [7.76, 2.2, 18.628], [9.259, 4.612, 20.883], [9.849, 5.933, 17.228], [8.932, 7.789, 17.249], [2.21, 3.01, 24.54], [9.618, 3.535, 16.88], [3.963, 3.336, 22.723], [7.095, 7.59, 19.398], [3.61, 4.761, 18.756], [3.833, 5.906, 20.342], [0.408, 7.261, 18.735], [9.211, 0.57, 24.477], [3.963, 8.584, 22.724], [0.462, 0.604, 22.526], [7.658, 10.063, 18.823], [2.355, 1.971, 20.345], [7.461, 5.863, 22.529], [9.216, 1.952, 20.691], [0.433, 0.747, 20.38], [9.213, 3.012, 24.537], [5.711, 5.822, 24.482], [2.16, 7.186, 20.568], [7.463, 1.867, 24.107], [0.513, 6.012, 20.417], [7.462, 8.585, 22.723], [2.211, 0.568, 24.476], [3.962, 1.863, 24.108], [9.304, 3.361, 19.153], [3.839, 10.14, 18.859], [4.241, 7.567, 19.236], [0.37, 2.076, 18.758], [5.93, 6.265, 13.115], [1.298, 3.37, 13.981], [0.363, 9.831, 18.894], [6.925, 7.584, 15.586], [2.396, 0.658, 13.561], [3.628, 0.181, 16.241], [4.259, 6.836, 15.111], [3.601, 0.669, 11.586], [10.403, 10.468, 12.676], [2.395, 8.592, 17.124], [8.194, 5.107, 18.631], [0.804, 5.898, 15.916], [6.616, 3.049, 13.099], [2.185, 7.383, 15.505], [5.663, 3.571, 17.726], [8.846, 0.81, 16.815]]}, "structure_after_r2SCAN": {"cell_angstrom": [10.5, 10.5, 30.0], "elements": "O O O O O O Si O O O O Si O Si O O O O O O Si Si O O O Si O O Si Si O O Si O O O Si Si O O O Si O Si O Si O O O O O Si Si Si O O Si Si O Si O Si O Si O O O Si O O O Si O Hf Hf O O Hf O Hf Hf O O Hf O O Hf O O O O O Hf Hf Hf O O O O O O Hf O Hf O O O Hf O Hf O Hf Hf Hf O O Hf O O O O O O Hf O O O O O O O O Hf O O O Hf Hf O O Hf Hf O O O O Ba O Ba O Ba O Yb O O O O Ba Yb Ba Ba", "tags": "01110010100100101010101110010100001011001011010001100111001001001101110112221122112222222111111122212222122211122111112121111222112112212122211111111111111111111", "positions_angstrom": [[5.513, 0.102, 5.772], [9.639, 0.813, 10.154], [0.607, 7.773, 11.173], [6.234, 7.073, 10.496], [1.048, 9.253, 6.535], [4.401, 6.578, 8.66], [4.345, 3.474, 9.877], [0.268, 1.223, 5.731], [5.411, 0.481, 12.85], [9.171, 1.807, 7.717], [7.974, 6.078, 5.603], [8.958, 3.64, 15.045], [6.774, 4.021, 6.581], [9.333, 6.546, 8.344], [7.981, 0.471, 12.232], [2.059, 8.61, 8.849], [8.896, 9.003, 10.844], [5.366, 3.629, 8.663], [9.282, 6.474, 9.916], [2.837, 3.448, 9.222], [5.043, 7.74, 9.59], [8.251, 4.642, 6.381], [4.344, 4.76, 10.902], [8.454, 6.921, 12.203], [7.57, 2.77, 15.167], [6.03, 10.327, 8.786], [4.247, 4.987, 6.618], [6.26, 10.476, 10.389], [10.263, 1.562, 8.869], [2.198, 8.235, 10.465], [8.074, 7.434, 7.79], [4.642, 2.486, 6.364], [9.298, 1.867, 6.097], [9.106, 3.44, 5.659], [1.518, 8.571, 13.871], [2.879, 0.58, 6.271], [6.529, 10.234, 12.0], [2.964, 5.413, 11.452], [4.71, 0.629, 8.245], [7.489, 8.835, 5.676], [4.935, 3.966, 14.011], [4.408, 0.924, 6.655], [2.606, 6.663, 10.58], [1.456, 9.855, 12.957], [7.22, 0.104, 7.732], [4.761, 5.516, 13.789], [5.75, 8.758, 8.549], [9.016, 5.047, 7.77], [2.831, 7.26, 6.715], [1.962, 1.82, 11.141], [2.087, 9.589, 11.436], [1.318, 0.357, 6.651], [1.547, 7.996, 7.442], [1.64, 3.122, 10.306], [3.298, 5.825, 13.002], [1.713, 4.365, 11.416], [7.268, 7.373, 6.356], [4.265, 6.544, 7.038], [6.579, 8.687, 12.53], [5.257, 3.793, 7.05], [1.049, 0.831, 8.188], [6.841, 7.17, 11.973], [5.643, 7.14, 6.396], [7.098, 10.354, 6.12], [4.791, 2.263, 10.804], [4.008, 8.628, 10.496], [0.276, 7.023, 7.724], [9.336, 10.439, 11.454], [8.74, 5.258, 15.259], [0.256, 3.003, 9.476], [8.124, 0.929, 5.459], [9.549, 7.527, 11.095], [6.056, 1.768, 19.559], [0.92, 1.694, 23.495], [0.921, 6.949, 23.494], [6.173, 2.847, 23.917], [2.646, 9.802, 20.27], [2.689, 8.51, 18.55], [9.674, 8.098, 23.918], [9.671, 9.534, 22.39], [2.533, 3.216, 18.275], [9.704, 9.77, 20.29], [2.666, 8.096, 23.92], [7.92, 6.95, 23.499], [7.92, 0.444, 21.909], [4.42, 0.444, 21.907], [2.671, 4.283, 22.397], [6.171, 8.098, 23.926], [9.671, 5.656, 23.867], [6.186, 4.968, 20.102], [6.194, 9.778, 20.228], [2.58, 4.498, 20.275], [6.157, 8.858, 18.348], [9.663, 8.407, 18.628], [7.902, 0.785, 19.758], [0.871, 4.552, 18.169], [7.924, 3.171, 22.102], [4.421, 5.696, 21.912], [0.924, 5.687, 21.914], [9.625, 3.265, 13.627], [0.922, 3.161, 22.105], [4.42, 6.947, 23.498], [6.168, 0.406, 23.864], [2.67, 9.532, 22.388], [6.324, 9.372, 16.425], [0.92, 8.411, 22.095], [2.673, 5.654, 23.868], [6.172, 4.287, 22.393], [3.356, 2.409, 16.717], [4.456, 0.674, 19.889], [9.717, 7.002, 20.066], [6.17, 9.535, 22.394], [9.674, 4.285, 22.396], [8.051, 5.787, 19.787], [8.158, 2.013, 18.051], [9.696, 4.443, 20.27], [10.219, 5.775, 16.703], [9.366, 7.647, 16.686], [2.669, 2.843, 23.925], [9.994, 3.295, 16.285], [4.421, 3.17, 22.108], [7.518, 7.404, 18.754], [4.007, 4.654, 18.172], [4.277, 5.774, 19.751], [0.834, 7.076, 18.142], [9.67, 0.404, 23.862], [4.422, 8.418, 22.109], [0.92, 0.437, 21.91], [8.122, 9.884, 18.313], [2.856, 1.83, 19.703], [7.92, 5.697, 21.914], [9.656, 1.784, 20.095], [0.89, 0.591, 19.791], [9.671, 2.846, 23.922], [6.169, 5.656, 23.866], [2.6, 7.024, 19.958], [7.921, 1.7, 23.491], [0.952, 5.841, 19.82], [7.92, 8.418, 22.108], [2.669, 0.402, 23.861], [4.42, 1.696, 23.493], [9.729, 3.143, 18.53], [4.315, 10.003, 18.277], [4.724, 7.446, 18.688], [0.832, 1.936, 18.231], [6.1, 6.078, 12.919], [1.64, 3.24, 14.223], [0.865, 9.642, 18.367], [7.244, 7.315, 15.275], [2.449, 0.536, 13.477], [4.049, 0.109, 15.696], [4.623, 6.516, 15.028], [3.649, 0.648, 11.543], [10.42, 10.37, 12.648], [2.87, 8.466, 16.589], [8.626, 4.93, 18.029], [1.201, 5.632, 15.438], [6.884, 3.092, 12.623], [2.514, 7.18, 15.056], [6.072, 3.471, 17.28], [8.609, 0.483, 16.058]]}, "run_times": ["melt and quench of 2 cells with the learned potential PET-MAD, 64 runs (161 atoms): 2,278 to 5,481 s each on 4 vCPUs (AMD EPYC, Intel Xeon).", "r²SCAN relaxation in VASP, 127 runs (161 atoms): 1,347 to 9,140 s each on 16 vCPUs (AMD EPYC, Intel Xeon).", "HSE06 single point in VASP, 4 runs (161 atoms): 1,898 to 2,344 s each on 16 vCPUs (AMD EPYC)."]}